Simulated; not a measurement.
{"formula": "Ba2LaNpS6", "space_group": "P2_1/c", "property": "relaxed structure and formation energy", "method": {"name": "r²SCAN+rVV10", "program": "dft", "known_error": "On compounds of Pa to Cm in our tests, with or without rVV10, it missed over 50 measured formation enthalpies by 0.07 to 0.08 eV per atom and 147 volumes by 2.2% on average."}, "notes": ["A learned potential took the relaxation's first steps, and DFT finished it. No distortion of lower symmetry was looked for, except any that an order of spins or orbitals brings, so the crystal may be unstable against one.", "The values with spin–orbit coupling rest on a further run, with no atom moved and the spins started along c. All the others leave it out. With Pa to Cm we haven't tested the coupling's effect on the formation energy against measurement, and it can differ much between functionals and between programs.", "The hull is built from a list of measured and predicted phases of these elements, in the same method. Most of those were relaxed by a learned potential and then loosely by DFT, which in a few left the potential's cell as it was.", "In our tests the cohesive energies of Th to Cm missed by up to 1 eV per atom.", "A label such as S1 counts that element's sites, in the structure's order.", "The formation energy is relative to bcc Ba, double hcp La, α-Np and orthorhombic S₈.", "Our list of phases has no other structure of this formula, so none was compared.", "A partly filled 5f shell has several states in r²SCAN, and a calculation can end in one that is up to 0.1 eV per atom above the lowest, with another gap and another ranking of the magnetic orders.", "The moments on neptunium are the spins alone, without the orbital moment, which opposes the spin and is usually as large or larger. The real moments on neptunium, and their order, may be quite different, or they may vanish.", "Neptunium has no stable isotope, so this crystal is radioactive.", "r²SCAN+rVV10 can choose the wrong magnetic order, or give one to a crystal that really has none."], "structure": {"cell": {"a": 7.263, "b": 7.569, "c": 12.639, "beta": 124.58}, "sites": [["Ba", "4e", 0.2698, 0.0661, 0.7506], ["La", "2a", 0, 0, 0], ["Np", "2d", 0.5, 0, 0.5], ["S", "4e", 0.1632, 0.0278, 0.2619], ["S", "4e", 0.2584, 0.6886, 0.049], ["S", "4e", 0.3656, 0.2121, 0.0528]], "relaxed_in": "r²SCAN+rVV10", "before_relaxation": {"source": "a calculated one from the Alexandria database", "space_group": "P2_1/c", "cell": {"a": 7.299, "b": 7.623, "c": 12.752, "beta": 124.59}, "sites": [["Ba", "4e", 0.2688, 0.0642, 0.7499], ["La", "2a", 0, 0, 0], ["Np", "2d", 0.5, 0, 0.5], ["S", "4e", 0.168, 0.0277, 0.2619], ["S", "4e", 0.2614, 0.6919, 0.0482], ["S", "4e", 0.3629, 0.2144, 0.052]]}}, "values": {"formation_energy_eV_per_atom": -2.15, "energy_above_hull_meV_per_atom": 77, "cohesive_energy_eV_per_atom": 5.36, "band_gap_eV": 0.83, "gap_is_direct": true, "least_direct_gap_eV": 0.83, "density_g_per_cm3": 4.89, "volume_Å3_per_atom": 28.6, "magnetic_order": "antiferromagnetic", "kind_of_order_is_decided_in_this_method": true, "net_moment_μB_per_formula_unit": 0.0, "formation_energy_with_spin_orbit_eV_per_atom": -2.159, "band_gap_with_spin_orbit_eV": 0.78, "dimensions_of_bonding": 3, "is_polar": false, "nearest_neighbours_Å": {"Np–S": 2.59, "La–S": 2.82, "Ba–S": 3.14}, "neighbours": {"Ba": "8 S at 3.14 to 3.66 Å [1 more S at 4.27 Å]", "La": "6 S (2 at 2.82, 2 at 2.84 and 2 at 2.85 Å) [LaS₆ octahedron]", "Np": "6 S (2 at 2.59, 2 at 2.60 and 2 at 2.62 Å) [NpS₆ octahedron]", "S1": "1 Np at 2.59 Å, 1 La at 2.82 Å and 2 Ba at 3.14 and 3.19 Å", "S2": "1 Np at 2.60 Å, 1 La at 2.85 Å and 3 Ba (1 at 3.16, 1 at 3.43 and 1 at 3.66 Å)", "S3": "1 Np at 2.62 Å, 1 La at 2.84 Å and 3 Ba (1 at 3.19, 1 at 3.40 and 1 at 3.64 Å)"}, "lowest_mixture_of_other_formulas": [{"formula": "Ba4NpS6", "space_group": "R-3c", "share_of_atoms": 0.367, "formation_energy_eV_per_atom": -2.325, "structure_is_by_analogy": true}, {"formula": "BaNpS3", "space_group": "Pnma", "share_of_atoms": 0.333, "formation_energy_eV_per_atom": -2.157, "structure_is_by_analogy": true}, {"formula": "LaS2", "space_group": "Pnma", "share_of_atoms": 0.3, "formation_energy_eV_per_atom": -2.184, "structure_is_from": "the Materials Project"}], "energy_above_that_mixture_meV_per_atom": 77}, "notes_on_the_results": {"notes": ["Through its 8 S, Ba shares faces with 1 La and 1 Np, edges with 4 Ba, 2 La and 2 Np, and corners with 6 Ba, 1 La and 1 Np. Through its 6 S, La shares faces with 2 Ba, edges with 4 Ba, and corners with 2 Ba and 6 Np. Through its 6 S, Np shares faces with 2 Ba, edges with 4 Ba, and corners with 2 Ba and 6 La.", "Its gap is called direct or indirect in the zone of the magnetic cell, which is twice as large as the crystal's primitive cell and folds its bands. r²SCAN puts the filled 5f levels of neptunium too high and the empty ones too low, so the real gap may be much wider than r²SCAN's."]}, "run_times": {"relaxation_and_ground_state": ["The learned potential PET-OMat, first guess at the structure, which DFT may not use (20 atoms): 10 s on 4 vCPUs (AMD EPYC).", "r²SCAN+rVV10 single point, 13 runs: from 19 s (20 atoms, 36 k-points, light settings) to 3.1 min (20 atoms, 72 k-points, spin-polarised) on 16 vCPUs, summing to 23 min.", "r²SCAN+rVV10 relaxation (20 atoms, 36 k-points, spin-polarised, 5 steps): 4.7 min on 16 vCPUs (Intel Xeon).", "r²SCAN+rVV10 single point with band energies, 3 runs (40 atoms, spin-polarised): from 2.5 min (12 k-points, bands at 12 k-points) to 7.9 min (36 k-points, bands at 61 k-points) on 16 vCPUs (Intel Xeon), summing to 15 min.", "r²SCAN+rVV10+SOC single point with band energies (40 atoms, 12 k-points, bands at 12 k-points): 46 min on 16 vCPUs (Intel Xeon).", "Together these used 23 vCPU-hours."]}}